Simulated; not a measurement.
{"formula": "CuAgZn2", "space_group": "P4/mmm", "property": "plasma frequency and Fermi velocity", "method": {"name": "r²SCAN", "program": "The DFT code and BoltzTraP2 26.3.1", "known_error": "In our tests on 28 metals, its plasma frequencies missed the measured ones by 13% in the median and were mostly too high, most of all in the magnets Fe and FeSn, at 1.7 and 2.6 times the measured."}, "notes": ["BoltzTraP2 interpolated the bands from 774 irreducible k-points. The sums over the Fermi surface are at 300 K, without spin–orbit coupling. The plasma frequency is Drude's, unscreened. All electrons are taken to have one mean free path λ, which isn't calculated. Correlations that make electrons heavier are left out."], "caution": "The crystal's structure or ground state is in some doubt; see the notes after the results.", "structure": {"cell": {"a": 3.979, "c": 3.547}, "sites": [["Cu", "1a", 0, 0, 0], ["Ag", "1c", 0.5, 0.5, 0], ["Zn", "2e", 0, 0.5, 0.5]], "relaxed_in": "r²SCAN", "starting_structure": "a calculated one from the Alexandria database"}, "values": {"plasma_frequency_eV": 9.38, "rms_fermi_velocity_1e5_m_per_s": 13.9, "resistivity_times_mean_free_path_1e-16_ohm_m2": 7.93, "lowest_plasma_frequency_eV": 9.26, "highest_plasma_frequency_eV": 9.44, "resistivity_times_mean_free_path_along_best_axis_1e-16_ohm_m2": 7.73, "resistivity_times_mean_free_path_along_worst_axis_1e-16_ohm_m2": 8.37}, "ground_state": {"method": "r²SCAN", "program": "dft", "energy_above_hull_meV_per_atom": 67, "magnetic_order": "none"}, "notes_on_the_results": {"notes": ["The plasma frequency is 9.44 eV in the ab plane and 9.26 along c, with a root mean square of 9.38. On their own k-mesh, these sums have 0.24 states per eV and atom at the Fermi level.", "The resistivity times λ is 7.73 × 10⁻¹⁶ Ω m² in the ab plane and 8.37 along c, with a harmonic mean of 7.93.", "The remaining notes are on the crystal's structure and ground state.", "Another structure of this formula, one from Alexandria in space group P4/mmm too but with its atoms arranged differently, lies 43 meV per atom below the crystal."]}, "run_times": {"this_property": ["r²SCAN single point with band energies, 5 runs (4 atoms, 768 k-points): from 7 s (bands at 125 k-points) to 18 s (bands at 774 k-points) on 4 vCPUs (Intel Xeon), summing to 59 s.", "BoltzTraP2, band interpolation and Boltzmann transport, 3 runs (4 atoms, 3 bands): from 5 s (125 irreducible k-points) to 7 s (774 irreducible k-points) on 4 vCPUs (AMD EPYC), summing to 18 s.", "Together these used 5.1 vCPU-minutes."]}}